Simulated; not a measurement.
{"formula": "NbVTe4", "space_group": "P2/m", "property": "magnetic ground state among collinear orders", "method": {"name": "r²SCAN+rVV10", "program": "dft", "known_error": "On metals of V to Ni other than oxides and halides in our tests, it told rightly whether a magnet has a net moment or is an antiferromagnet in 82 of 96, made strong magnets' net moments 14% too large on average, and gave moments to 13 of 22 that have no magnetic order. Its competing phases and elements may have used any of our builds. Put on one zero, their energies agreed within 0.13 meV per atom in nine of ten, but about one magnetic run in fifty ended in another state."}, "notes": ["The moments are spins alone, and a site's is that within a sphere whose radius is about 0.4 of its atom's shortest bond.", "A label such as Te2 counts that element's sites, in the structure's order.", "The values with spin–orbit coupling rest on a further run, with no atom moved and the spins started along c. All the others leave it out.", "Plain r²SCAN's moments in the antiferromagnetic metals that we tested were about right where the measured ones are large, but 1 to 2 μB too high where those are about 2 μB or less. Plain r²SCAN also gives moments, small or large, to many metals that have no magnetic order."], "caution": "Some of these results are doubtful; see the notes after them.", "values": {"magnetic_order": "antiferromagnetic", "kind_of_order_is_decided_in_this_method": false, "net_moment_μB_per_formula_unit": 0.0, "site_moments_μB": {"V": [1.77, -1.77], "Te2": [0.07, -0.07]}, "with_spin_orbit": {"sizes_of_spin_moments_μB": {"V": 1.78}}, "without_it_on_the_same_k_points": {"sizes_of_spin_moments_μB": {"V": 1.76}}, "list_of_orders_from_another_structure_or_filling": [{"order": "spins opposed in none of the V–V pairs at 3.66 Å, all at 6.40 Å and half at 7.32 Å", "energy_meV_per_magnetic_atom": -18.2}, {"order": "spins opposed in none of the V–V pairs at 3.66 Å, all at 6.40 Å and 1/4 at 7.32 Å", "energy_meV_per_magnetic_atom": -13.1}, {"order": "spins opposed in all of the V–V pairs at 3.66 Å, none at 6.40 Å and half at 7.32 Å", "energy_meV_per_magnetic_atom": -12.4}, {"order": "spins opposed in none of the V–V pairs at 3.66 Å, all at 6.40 Å and none at 7.32 Å", "energy_meV_per_magnetic_atom": -12.3}, {"order": "parallel spins", "energy_meV_per_magnetic_atom": 0}, {"order": "the ground state's order (spins opposed in half of the V–V pairs at 3.66 Å, all at 6.40 Å and half at 7.32 Å)", "energy_meV_per_magnetic_atom": 11.5}]}, "structure": {"cell": {"a": 6.394, "b": 7.294, "c": 8.26, "beta": 121.65}, "sites": [["Nb", "1a", 0, 0, 0], ["Nb", "1b", 0, 0.5, 0], ["V", "2j", 0.5, 0.2706, 0], ["Te", "2m", 0.4934, 0, 0.7599], ["Te", "2n", 0.4911, 0.5, 0.7408], ["Te", "4o", 0.0025, 0.251, 0.7452]], "relaxed_in": "r²SCAN+rVV10", "starting_structure": "a calculated one from the Alexandria database"}, "ground_state": {"method": "r²SCAN+rVV10", "program": "dft", "energy_above_hull_meV_per_atom": 62}, "notes_on_the_results": {"notes": ["By their coarse meshes of k-points, the list's energies can be several meV off.", "The runs in the list of orders had another structure, spin state or filling of the orbitals than the ground state, so their energies don't measure the coupling of its spins.", "The crystal's relaxation began in space group P2/m with 6 atoms in the primitive cell, and didn't keep that symmetry.", "The magnetic order is undecided, since the lowest states are too close to rank with confidence. One of them has a net moment of 1.9 μB per formula unit, and the values are for another. Spins are parallel out to 3.35 Å, and opposed in all of the V–V pairs at 3.95 Å. The spins form (1 1 −1) layers 2.1 to 2.5 Å apart, two up and two down.", "This is the lowest state found from 11 collinear starts. The list's distances and energies, per V, are from rougher runs with fewer k-points, on the structure to which parallel spins first relaxed. With the two compared states relaxed and with the full k-points, this state lies 2.7 meV per V below parallel spins. The order that is lowest in the list ends 13.2 meV per V above this one. It seems to lack the change of structure that this one has. So that difference may be no coupling of the spins, and the pattern of the opposed spins is in doubt. The list leaves out further states, from −8.5 up.", "This order ends lower than in the list, after a relaxation that shifts atoms by up to 0.15 Å.", "Parallel spins gain 29 meV per V by a distortion that changes the crystal's symmetry, to which an opposed order led, and the comparison allows for that."]}}